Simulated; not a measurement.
{"formula": "Ca2Ir2ZnIn3", "space_group": "Cm", "property": "orbital make-up of the electronic states", "method": {"name": "r²SCAN, with Löwdin's projections of the states", "program": "our DFT code", "known_error": "In our tests on 61 crystals, our DFT code and VASP agreed within 0.05 eV on a centre and 1 point on a share nine times in ten, but another choice of orbitals often changes a share by 10 to 60% of itself, and typically moves a centre by 0.1 eV, or by 0.3 for an early metal's d and 0.7 for a metal's p."}, "notes": ["Our DFT code projects the states on free atoms' orbitals, made orthogonal by Löwdin's method, and our own script averages over energy, so counts and shares are approximate.", "A shell's centre is the mean energy of the middle 80% of its filled states, over all its element's atoms, and its marks are the means around their 10% and 90% points. Its count includes its share of the bonds, so a formally empty shell has one too.", "In our tests against measurement (in arXiv:1505.05245 and arXiv:2007.11150), r²SCAN put the d states of Zn and Cd 1.6 to 3.2 eV too high.", "Energies are from the Fermi level, and states are counted down to −12 eV, or −17 for Zn 3d, In 5s and In 5p. A shell may have gaps between its marks, so its centre is a mean and needn't be a level. Weight in a distant band can pull a mark far out, and the centre too.", "Densities of states are of both spins, and are converged to about 5%, except beside narrow peaks and in dips. Those at the Fermi level are averaged over about 0.1 eV, so beside a steep edge they take in its tail.", "The rest of the states lies in shells that aren't named, such as most elements' outer s, or in no orbital, as between the atoms. Most metals' empty p shells aren't projected on, so their neighbours' counts and shares take in part of that weight.", "The empty d shell of Ca is projected on for the shares, and not for the counts.", "The d shell of Ca is wide enough to take in part of the neighbours' states, so its weight at the Fermi level can be too high.", "These states are calculated without spin–orbit coupling, which would split In 5p and Ir 5d."], "values": {"filled_shells": {"Ir 5d": {"electrons_per_atom": 8.4, "centre_eV": -2.17, "lower_mark_eV": -3.8, "upper_mark_eV": -1.0}, "Zn 3d": {"electrons_per_atom": 10.0, "centre_eV": -7.07, "lower_mark_eV": -7.2, "upper_mark_eV": -6.8}, "In 5s": {"electrons_per_atom": 1.3, "centre_eV": -5.79, "lower_mark_eV": -8.2, "upper_mark_eV": -1.7}, "In 5p": {"electrons_per_atom": 2.4, "centre_eV": -2.91, "lower_mark_eV": -6.4, "upper_mark_eV": -0.4}}, "states_at_the_fermi_level_per_eV_per_atom": 0.46, "mean_states_per_eV_per_atom_in_ranges_from_the_fermi_level": {"−1.5 to 0 eV": 0.54, "−0.3 to 0 eV": 0.5, "0 to 0.3 eV": 0.45, "0 to 1.5 eV": 0.42}, "shares_at_the_fermi_level_percent": {"In 5p": 38, "Ir 5d": 27, "Ca 3d": 15, "In 5s": 5, "the rest": 15}, "states_at_the_fermi_level_per_eV_per_atom_of_its_element": {"Ca 3d": 0.28, "Ir 5d": 0.5, "Zn 3d": 0.014, "In 5s": 0.057, "In 5p": 0.46}}, "structure": {"cell": {"a": 10.454, "b": 4.206, "c": 7.843, "beta": 90.14}, "sites": [["Ca", "2a", 0, 0, 0], ["Ca", "2a", 0.1296, 0, 0.5238], ["Ir", "2a", 0.2791, 0, 1.001], ["Ir", "2a", 0.8427, 0, 0.511], ["Zn", "2a", 0.7247, 0, 0.8135], ["In", "2a", 0.4153, 0, 0.3063], ["In", "2a", 0.4157, 0, 0.7079], ["In", "2a", 0.7068, 0, 0.2031]], "relaxed_in": "r²SCAN", "starting_structure": "a calculated one from the Open Quantum Materials Database"}, "ground_state": {"method": "r²SCAN", "program": "our DFT code", "energy_above_hull_meV_per_atom": 39, "magnetic_order": "none"}, "notes_on_the_results": {"notes": ["Within 1.5 eV of the Fermi level the density of states, per eV and atom and averaged over about 0.1 eV, is highest (0.97) at the lower end of that range. Within 1.5 eV of the Fermi level it is lowest (0.33) at the upper end of that range."]}, "run_times": {"this_property": ["Our DFT code, r²SCAN single point with density of states, 2 runs (8 atoms, 405 k-points, 2,601-point k-mesh for the density of states): 67 s to 2.3 min each on 16 vCPUs.", "Of these, the runs added for the analysis of the shells (methods run: r²SCAN) used 18 vCPU-minutes.", "Of these, the runs added for the analysis of the Fermi level (methods run: r²SCAN) used 36 vCPU-minutes.", "A calculation may also rest on runs that weren't added for it."]}}